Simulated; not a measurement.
{"formula": "CsSm2CuSe4", "space_group": "Cmcm", "property": "electric field gradients and quadrupole couplings", "method": {"name": "r²SCAN+rVV10", "program": "our DFT code", "known_error": "In our tests on 74 crystals, 83 quadrupole couplings of various elements lay typically 10% from the measured ones, and within 25% four times in five, though small ones can be far off."}, "notes": ["The gradients are for atoms at rest. Vzz is the tensor's principal value of largest size. A coupling is the size of eQVzz/h, for the isotope's tabulated quadrupole moment Q (Stone, IAEA, INDC(NDS)-0833, 2021). A site's number counts its element's sites in the structure's order.", "Any hyperfine field from the 4f moments of Sm is left out.", "The remaining notes are on the crystal's structure and ground state.", "Sm is calculated as trivalent, with its 4f electrons held in the core, so their moment and levels are left out. Its PAW file is pslibrary's, regenerated with an added f projector that was set by agreement with VASP.", "Sm's empty 4f level may really lie below the conduction band, and narrow the gap.", "r²SCAN+rVV10 puts Cu's and Ag's filled d levels too high, so such a compound's gap is typically 0.6 to 1.1 eV too narrow, and can close."], "structure": {"cell": {"a": 4.189, "b": 14.672, "c": 14.51}, "sites": [["Cs", "4c", 0, 0.1064, 0.25], ["Sm", "8f", 0, 0.3656, 0.0615], ["Cu", "4c", 0, 0.8341, 0.25], ["Se", "4a", 0, 0, 0], ["Se", "4c", 0, 0.4219, 0.25], ["Se", "8f", 0, 0.2599, 0.6099]], "relaxed_in": "r²SCAN+rVV10", "starting_structure": "a measured one from the Crystallography Open Database"}, "values": {"sites": {"Cs": {"Vzz_1e21_V_per_m2": -4.08, "asymmetry": 0.44, "isotope": "133Cs", "quadrupole_coupling_size_MHz": 0.339, "highest_NQR_line_MHz": 0.071}, "Sm": {"Vzz_1e21_V_per_m2": null}, "Cu": {"Vzz_1e21_V_per_m2": -2.66, "asymmetry": 0.67, "Vzz_axis": "along a", "isotope": "63Cu", "quadrupole_coupling_size_MHz": 14.2, "highest_NQR_line_MHz": 7.59}, "Se1": {"Vzz_1e21_V_per_m2": -4.13, "asymmetry": 0.75}, "Se2": {"Vzz_1e21_V_per_m2": 10.8, "asymmetry": 0.24}, "Se3": {"Vzz_1e21_V_per_m2": 7.37, "asymmetry": 0.34}}}, "ground_state": {"method": "r²SCAN+rVV10", "program": "our DFT code", "energy_above_hull_meV_per_atom": 0, "magnetic_order_without_4f_moments": "none"}, "notes_on_the_results": {"notes": ["In 10²¹ V/m², Vzz comes out as +1.28 (asymmetry 0.32) at Sm. That isn't given as a value, since the 4f electrons are frozen as a round shell, which leaves out their own gradient.", "By Löwdin's projections, Cu's d orbitals hold 9.79 electrons, and dxy + dx²−y² − (dxz + dyz)/2 − dz² is −0.02, with z along the axis of Vzz. These counts move charge from anions to cations, so they compare only between sites with like neighbours, and to about 0.03 electron. A positive imbalance makes Vzz more positive, but uneven p orbitals, which aren't counted, often outweigh it."]}, "run_times": {"this_property": ["Our DFT code, r²SCAN+rVV10 single point with electric field gradients (16 atoms, 96 k-points): 18 s on 16 vCPUs (AMD EPYC).", "Our DFT code, r²SCAN+rVV10 single point (16 atoms, 96 k-points): 23 s on 16 vCPUs (AMD EPYC).", "Together these used 11 vCPU-minutes."]}}